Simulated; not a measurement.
{"formula": "Yb3InC", "space_group": "Pm-3m", "property": "magnetic moments under pressure", "method": {"name": "r²SCAN, from cells of slightly less and more volume with the shape and atoms relaxed, at 0 K", "program": "dft", "known_error": "In our tests of r²SCAN on three strongly magnetic metals, the net moment's fall with pressure was within 12% of the measured one in two of them, but three times too small in YFe₂, and in 29 crystals whose d ln m/d ln V was 1 or more, another meta-GGA found no magnetic order in half, and typically differed by a factor of two in the rest."}, "notes": ["The values leave out spin–orbit coupling.", "The remaining notes are on the crystal's structure and ground state.", "r²SCAN binds trivalent Yb too weakly, by about 0.6 eV for each Yb atom beyond its usual error, and divalent YbCl₂ by 0.4, in our tests against measurement. It also puts Yb's filled 4f levels too high, which narrows the gap of a compound of divalent Yb or closes it.", "r²SCAN can give a metal moments that are too large, or that the real one lacks, and can choose the wrong order."], "caution": "Some of these results are doubtful; see the notes after them.", "structure": {"cell": {"a": 4.887}, "sites": [["Yb", "3c", 0, 0.5, 0.5], ["In", "1a", 0, 0, 0], ["C", "1b", 0.5, 0.5, 0.5]], "relaxed_in": "r²SCAN", "starting_structure": "a calculated one from the Materials Project"}, "values": {"log_moment_slope_with_log_volume": -0.88, "hydrostatic_bulk_modulus_GPa": 60.8}, "ground_state": {"method": "r²SCAN", "program": "dft", "energy_above_hull_meV_per_atom": 48, "magnetic_order": "ferromagnetic"}, "notes_on_the_results": {"notes": ["With 2% less and more volume (steps of 0.02 in ln V), and the shape and atoms relaxed, in the same magnetic order, the pressure changes by +1.27 and −1.17 GPa, which is a bulk modulus of 60.8 GPa.", "The integral of the spin density's size, which is 0.43 μB per atom, changes by +1.72% when squeezed and by −1.80% when stretched, so d ln m/d ln V is −0.88. The net moment changes by +0.038 and −0.039 μB per formula unit.", "Its elastic constants didn't settle whether the structure is mechanically stable, and these results are for it with its symmetry kept.", "The remaining notes are on the crystal's structure and ground state.", "One compound that might be among its lowest competing phases, Yb₂₈In₁₁ (structure by analogy, space group Imm2, with 39 atoms in its primitive cell), went uncalculated, so the energy above the hull may be too low.", "Spin–orbit coupling takes the ground state's density of states at the Fermi level from 2.33 to 3.20 per eV per atom. So large a change may come from a sharp peak, and is then unreliable."]}, "run_times": {"this_property": ["r²SCAN relaxation in a fixed cell, 2 runs (5 atoms, 686 k-points, spin-polarised, 1 step): 43 to 44 s each on 4 vCPUs (AMD EPYC).", "r²SCAN relaxation in a fixed cell (5 atoms, 686 k-points, spin-polarised, 1 step): 22 s on 16 vCPUs (AMD EPYC).", "Together these used 12 vCPU-minutes."]}}